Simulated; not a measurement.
{"property": "migration barrier of a dopant or an impurity", "host": "SiC", "host_structure": "3C", "guest": "Cl", "defect": "interstitial Cl", "charge": 1, "unpaired_electrons": 0, "choice_of_charge": "A rough first look in r²SCAN tried the charges +1 and −1. This one was taken as the lowest of those over part of the gap. It needn't be the stable one at a given Fermi level.", "definition": "The highest point of the lowest path that was found on which the guest can travel without end in at least one direction, counted from the defect's lowest form (a form is a relaxed local minimum), at a fixed charge and spin. As for diffusion in equilibrium, the path needn't pass through that form, though a guest that starts there has to get out of it first. The guest may take a host atom's site while that atom stays beside it (within 3.3 Å for the lowest form, unless the path has a lower one, and about 4.7 Å on the way, or 0.3 Å more in the larger cell). It leaves out the energy to form the defect, and any trapping at others.", "method": "Plane-wave PAW DFT in our DFT code, on the host's r²SCAN lattice, with the supercell fixed and all atoms free. Forms were relaxed from many starts and joined by climbing-image elastic bands, in r²SCAN at 420 eV, in 128 sites with one mean-value k-point. The search then went on from its low forms and hops in 250 sites with one mean-value k-point. In all it took 65 relaxations and 51 bands in r²SCAN. r²SCAN's barrier is from single points on the deciding structures, at 520 eV with 2×2×2 k-points. HSE06's adds to each of those the change from r²SCAN to HSE06 in the 128-site cell, where both relaxed the forms and the bands. HSE06 had no search of its own. The barrier has no spin polarisation. Single points at 420 eV, with the searches' k-points, then tested the lowest form and the highest saddle against r²SCAN's triplet and, if that lay under 2.5 eV above, against a start with opposite spins. Warnings about magnetism can come from those. A charged cell has a uniform background, and no correction, which would nearly cancel in a barrier. There is no zero-point, thermal, spin–orbit or added dispersion term.", "known_errors": "Against measured barriers of interstitials, r²SCAN missed 13 in covalent semiconductors, mostly silicon, by 0.11 eV on average (at worst 0.75 too low); 5 of H, Li and He in TiO₂, SnO₂ and In₂O₃ by 0.42 eV on average (at worst 1.15 too low); and 10 loosely measured ones, most in nitrides, by 0.43 eV on average (at worst 1.15 too low). HSE06 did about as well. None was of a halogen or in HfO₂, ZrO₂ or Al₂O₃, and a measured barrier can include trapping or be along a harder direction. The search can miss a lower form or path. A second one, with other random starts and twice the effort, moved 3 of 97 barriers by over 0.1 eV. VASP, on the same structures, came within 0.02 eV of 18 r²SCAN barriers of closed-shell defects in hosts with a gap, on average, and 0.11 at worst.", "migration_barrier_eV": {"r2SCAN": 1.62, "HSE06": 1.76}, "r2SCAN_barrier_is_for_travel": "in all three dimensions", "directions": {"about": "These are r²SCAN's as relaxed, and those by extent count from form A. Directions and planes are in the conventional cell, and stand for their equivalents, which together may span more dimensions than one path does. All but the lowest had a lighter search, and so are upper bounds.", "r2SCAN_barriers_by_extent_of_travel_eV": {"in all three dimensions": 1.67}}, "path": {"about": "Structures and energies here are r²SCAN's as relaxed, before the final single points, and energies count from form A. A letter stands for all of a form's copies by symmetry, and a hop may be taken either way. Up to five of the lowest forms are listed, with those on the path. Other atoms than those named may lie well off their sites. A hop's end can differ from its form's energy, since with few k-points the copies do, and since nearly alike structures count as one form.", "forms": {"A": {"r2SCAN_energy_eV": 0.0, "is": "Cl between the sites. Nearest to the guest are 1 C at 1.67 Å and 1 Si at 1.94 Å."}}, "hops": [{"hop": 1, "between": ["A", "A"], "largest_moves": "Si by 1.2 Å and Cl by 0.9 Å", "r2SCAN_energies_along_it_eV": [0.0, 0.6, 1.57, 0.6, 0.0], "is_the_highest": true}, {"hop": 2, "between": ["A", "A"], "largest_moves": "Cl by 1.1 Å and C by 1.0 Å", "r2SCAN_energies_along_it_eV": [0.15, 0.12, 1.67, 0.0, 0.03]}, {"hop": 3, "between": ["A", "A"], "largest_moves": "Cl by 1.1 Å", "r2SCAN_energies_along_it_eV": [0.03, 0.22, 0.48, 0.18, 0.03]}], "a_sequence_of_hops_that_repeats": [1, 2, 3], "at_the_highest_saddle": "Nearest to the guest are 2 C at 1.91 Å and 1 Si at 1.92 Å."}, "r2SCAN_as_relaxed_by_sites_in_the_supercell_eV": {"128": 1.75, "250": 1.67, "128, for the larger cell's form and saddle": 1.77}, "structures": {"about": "The cells are the host's r²SCAN ones. The atoms are those within 4.5 Å of the guest, in Å from it, as r²SCAN relaxed them. The saddle needn't lie beside the lowest form.", "space_group": "F-43m (216)", "conventional_cell_ang": [[4.356, 0.0, 0.0], [0.0, 4.356, 0.0], [0.0, 0.0, 4.356]], "supercell_ang": [[0.0, 10.891, 10.891], [10.891, 0.0, 10.891], [10.891, 10.891, 0.0]], "lowest_form": ["Cl 0.00 0.00 0.00", "C 0.30 -1.16 -1.16", "Si -1.65 0.73 0.73", "C -0.09 1.58 1.58", "Si 1.22 -2.05 0.27", "Si 1.22 0.27 -2.05", "C 2.16 -0.80 1.38", "C 2.16 1.38 -0.80", "Si 1.05 0.33 2.52", "Si 1.05 2.52 0.33", "C -2.34 1.51 -0.76", "C -2.34 -0.76 1.51", "Si -1.13 -1.97 -1.97", "C -0.02 -2.94 1.37", "C -0.02 1.37 -2.94", "Si 3.26 0.30 0.30", "Si -1.12 -1.84 2.49", "Si -1.12 2.49 -1.84", "C -0.04 -0.76 3.58", "C -0.04 3.58 -0.76", "C -2.20 -2.94 -0.77", "C -2.20 -0.77 -2.94", "Si -3.32 -1.85 0.32", "Si -3.32 0.32 -1.85", "Si -1.17 2.62 2.62", "C 2.26 -3.07 -0.83", "C 2.26 -0.82 -3.07", "Si -1.11 -4.04 0.30", "Si -1.11 0.30 -4.04", "Si 3.30 -1.90 -1.90", "C 0.00 -3.02 -3.02", "Si -3.40 2.60 0.33", "Si -3.40 0.33 2.60", "C 2.15 1.41 3.58", "C 2.15 3.58 1.41", "C 4.34 -0.79 -0.79", "C -2.25 1.43 3.62", "C -2.25 3.62 1.43"], "highest_saddle": ["Cl 0.00 0.00 0.00", "C 0.16 1.35 1.35", "C 0.16 -1.35 -1.35", "Si -1.92 0.00 0.00", "Si 1.14 2.28 0.05", "Si 1.14 0.04 2.28", "Si 1.14 -0.05 -2.28", "Si 1.14 -2.28 -0.05", "C 2.16 1.09 -1.09", "C 2.16 -1.09 1.09", "C -2.40 1.18 -1.18", "C -2.40 -1.18 1.18", "Si 3.26 0.00 0.00", "Si -1.10 2.18 -2.18", "Si -1.10 -2.18 2.18", "Si -1.14 2.24 2.24", "Si -1.14 -2.24 -2.24", "C -0.03 3.26 -1.07", "C -0.03 -1.07 3.26", "C -0.03 1.07 -3.26", "C -0.03 -3.26 1.07", "Si -3.39 2.26 0.02", "Si -3.39 -0.02 -2.26", "Si -3.39 -2.26 -0.02", "Si -3.39 0.02 2.26", "C -2.23 3.28 1.09", "C -2.23 1.09 3.28", "C -2.23 -1.09 -3.28", "C -2.23 -3.28 -1.09", "C 2.21 3.33 1.12", "C 2.21 1.12 3.33", "C 2.21 -1.12 -3.33", "C 2.21 -3.33 -1.12", "Si 3.25 2.18 -2.18", "Si 3.25 -2.18 2.18"]}, "warnings_in_any_run_including_those_set_aside": {"cutoff_below_recommended": "The cutoff of 420 eV is below the recommended 500 eV.", "neb_end_point": "The first end point has a residual force of 0.0728 eV/Å, so the barrier from this end point is underestimated.", "lost_moment": "An atom or the cell lost its initial magnetic moment."}, "run_times": ["a first look at one charge, with several r²SCAN relaxations side by side, in our DFT code (129 atoms): 142 s on 16 vCPUs (AMD EPYC).", "a stretch of the search, which is many r²SCAN relaxations and elastic bands, in our DFT code, 2 runs (129 to 251 atoms): 3,219 to 3,556 s each on 16 vCPUs (AMD EPYC).", "r²SCAN single point, in our DFT code, 2 runs (129 atoms): 18 to 20 s each on 16 vCPUs (AMD EPYC).", "r²SCAN single point, at the higher cutoff and on the finer mesh, in our DFT code, 3 runs (251 atoms): 86 to 126 s each on 16 vCPUs (AMD EPYC).", "relaxations in r²SCAN and then in HSE06, in our DFT code (129 atoms): 84 s on 16 vCPUs (AMD EPYC).", "elastic bands in r²SCAN and then in HSE06, with their ends' relaxations, in our DFT code, 2 runs (129 atoms): 275 to 553 s each on 16 vCPUs (AMD EPYC).", "HSE06 single point, in our DFT code (129 atoms): 58 s on 16 vCPUs (AMD EPYC).", "r²SCAN single points that test a closed shell against spin-polarised states, in our DFT code (251 atoms): 233 s on 16 vCPUs (AMD EPYC).", "r²SCAN and HSE06 single points that test a closed shell against spin-polarised states, in our DFT code, 2 runs (129 atoms): 277 to 351 s each on 16 vCPUs (AMD EPYC)."]}